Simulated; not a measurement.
{"formula": "Tl3NbO4", "space_group": "Imm2", "property": "spin–orbit splittings at the band edges", "method": {"name": "r²SCAN with spin–orbit coupling", "program": "dft", "known_error": "In our tests on 11 semiconductors with no atom heavier than tellurium, r²SCAN's split-off energies were typically 5% under the measured ones (in Carrier and Wei, arXiv:cond-mat/0403409), while its gaps are usually too narrow, and its spin splittings have had only one test against measurement (Sakano et al., arXiv:1205.3005)."}, "notes": ["The bands, and so the gap, were made self-consistent with spin–orbit coupling, with no atom moved.", "Coordinates of k are in the reciprocal axes of the conventional cell.", "The remaining notes are on the crystal's structure and ground state.", "The gap in r²SCAN is typically 20 to 30% too narrow, by our tests.", "With spin–orbit coupling a gap in r²SCAN is usually too narrow, so it needn't be nearer the real one than the gap without."], "structure": {"cell": {"a": 6.18, "b": 8.409, "c": 6.594}, "sites": [["Tl", "2a", 0, 0, 0], ["Tl", "4d", 0, 0.2308, 0.4632], ["Nb", "2b", 0, 0.5, 0.9524], ["O", "4c", 0.2437, 0, 0.3023], ["O", "4d", 0, 0.3197, 0.1105]], "relaxed_in": "r²SCAN", "starting_structure": "a calculated one, made by putting other elements into a structure from the Materials Project or the Crystallography Open Database and relaxing it with the learned potential PET-OMat"}, "values": {"r²SCAN_gap_without_the_coupling_eV": 2.85, "r²SCAN_gap_with_the_coupling_eV": 2.71, "valence_top_at": "zone-boundary point k = (0.5, 0.5, 0)", "conduction_bottom_at": "near k = (0.71, 0, 0.17)", "valence_spin_splitting_meV": 0, "valence_spin_splitting_coefficient_α_eV_Å": 0.06, "conduction_spin_splitting_meV": 60}, "ground_state": {"method": "r²SCAN", "program": "dft", "energy_above_hull_meV_per_atom": 0, "magnetic_order": "none"}, "notes_on_the_results": {"notes": ["Without the coupling, neither edge is a threefold level that lies clear of the other bands, so no split-off energy is given.", "Spins at the valence edge: the band's two branches lie within 1 meV of each other. Near the zone-boundary point k = (0.5, 0.5, 0) they part by 2αk, with a linear coefficient α of 0.06 eV Å roughly along [2 3 0] and under 0.05 across it. The spins point towards the point or away from it, in a radial pattern, one way where k lies roughly along [1 0 0] and the other way where it lies across that. Their component along any one axis makes up at most 63% of their squared length, with each direction of k weighted by its splitting squared. The points that are equivalent to it, or nearly, have other axes, and over them all the share is 55%. Rashba's pattern makes up 4% of the spins' squared length, with the same weights.", "Spins at the conduction edge: the band's two branches lie 60 meV apart, with their spins along [0 1 0]. The edge is a valley away from the k-points at which time reversal makes them meet, so it has no linear coefficient. Of such points the band comes nearest to the edge at the zone-boundary point k = (0.5, 0, 0.5), 395 meV higher, near which its branches part by 2αk, with α of 0.67 eV Å along [3 0 −1], 0.13 along [0 1 0], and next to nothing at right angles to both."]}, "run_times": {"this_property": ["r²SCAN+SOC single point with band energies (8 atoms, 4×4×4 k-mesh, with a search for the band edges over many further k-points): 21 s on 16 vCPUs (Intel Xeon)."]}}